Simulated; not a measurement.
{"formula": "Ba5Gd8Zn4O21", "space_group": "I4/m", "property": "Bader charges", "method": {"name": "r²SCAN, with Bader's analysis of the density", "program": "our DFT code", "known_error": "In our tests on over 100 crystals, our DFT code's and VASP's mean charges of an element differed by 0.01 e in the median, and by about 0.3 e at most, in perchlorates, where our DFT code's match a calculation with all the electrons."}, "notes": ["A Bader charge is not an oxidation state: in a salt it's usually smaller, and in an alloy it also counts how the atoms share the space.", "Our own script averages the atoms' charges, and gives any maximum of the density on a bond between two like atoms of a non-metal or metalloid to those atoms.", "The remaining notes are on the crystal's structure and ground state.", "The gap in r²SCAN is typically 20 to 30% too narrow, by our tests.", "r²SCAN can choose the wrong magnetic order, or give one to a crystal that really has none."], "caution": "The crystal's structure or ground state is in some doubt; see the notes after the results.", "values": {"mean_charges_e": {"Ba": 1.54, "Gd": 2.09, "Zn": 1.23, "O": -1.4}, "mean_basin_volumes_Å3": {"Ba": 23.5, "Gd": 14.1, "Zn": 9.6, "O": 13.7}}, "structure": {"cell": {"a": 13.901, "c": 5.763}, "sites": [["Ba", "2a", 0, 0, 0], ["Ba", "8h", 0.1383, 0.4663, 0], ["Gd", "8h", 0.167, 0.7525, 0], ["Gd", "8h", 0.3566, 0.5886, 0], ["Zn", "8h", 0.041, 0.2525, 0], ["O", "2b", 0, 0, 0.5], ["O", "8h", 0.0342, 0.6268, 0], ["O", "16i", 0.0465, 0.8214, 0.2474], ["O", "16i", 0.1467, 0.2599, 0.2446]], "relaxed_in": "r²SCAN", "starting_structure": "a measured one from the Crystallography Open Database"}, "ground_state": {"method": "r²SCAN", "program": "our DFT code", "energy_above_hull_meV_per_atom": 0, "magnetic_order": "antiferromagnetic", "kind_of_order_is_decided_in_this_method": false}, "notes_on_the_results": {"notes": ["The remaining notes are on the crystal's structure and ground state.", "The magnetic order is undecided, since the lowest states are too close to rank with confidence."]}, "run_times": {"this_property": ["Our DFT code, r²SCAN single point with Bader charges (38 atoms, 81 k-points, spin-polarised): 3.1 min on 16 vCPUs (AMD EPYC)."]}}